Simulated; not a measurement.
{"material": "amorphous SiO₂/largely crystalline HfO₂ with an oxide layer of 50% Dy and 50% Sn", "family": "dipole layers between amorphous silica and largely crystalline hafnia", "design": {"dopant": "Sn", "codopant": "Dy", "share": 50}, "added_cations_1e14_per_cm2": {"Dy": 3.63, "Sn": 3.63}, "method": "Learned potentials made this structure. NEP89 quenched the two films, and PET-MAD relaxed them, and then, with every mass set to 25 u, melted the middle of the stack at 5000 K, held it at 3200 K for 4.5 ps, cooled it to 1400 K in 9 ps and then to 100 K, and relaxed it. r²SCAN in our DFT code at 500 eV (PAW, Γ point, dipole correction) then relaxed it for up to 12 steps, towards 0.12 eV/Å. Atoms tagged 0 stayed where the potentials put them, and those tagged 2 moved as one body. The undoped stacks' and crystalline oxides' values were calculated beforehand in our DFT code, with the same PAW files. A threshold shift is the vacuum step of a blank, which is the same stack with a layer of HfO₂, less this stack's. The learned potential is poor for open 4f shells, so it melted Y in place of Dy, and only the DFT relaxation tells the two apart. There Dy is trivalent, with its 4f electrons held in the core, so their levels are left out of the gap.", "check_against_measurements": "This method missed its check: for six elements, differences between mean shifts were 0.32 V off, where 0.25 was allowed and predicting no change gives 0.44. That supports a large change's direction, and not its size. The other quantities are unchecked. Measured with Dy alone, in other stacks: about −0.25 V from a 1 nm cap, of which an unknown share reached the interface (Van Elshocht et al., Journal of Vacuum Science and Technology B 27, 209, 2009). No measured shift was compared for Sn.", "limits": "There is no silicon channel, gate metal or fixed charge, and the layer was put at the interface by hand. The potentials have no explicit long-range electrostatics. PET-MAD's energies favour large dipoles more than r²SCAN's do, so it probably exaggerates differences between layers. The slab's free faces can set its gap. The melt's height is fixed by an assumed volume for each oxide, which the added thickness mostly repeats.", "note": "This is one small glass. Its step scatters from glass to glass by 0.6 to 1.2 V, depending on the layer, so only the mean of many is a prediction. A state's shares are as our DFT code divides it among the atoms, and another division would give other shares.", "caution": "Some of these results are doubtful; see the notes after them.", "zero_of_the_shifts": "The blank only adds HfO₂ to HfO₂, which should shift nothing, yet its vacuum step lies 0.26 ± 0.05 V from that of the stack with no layer, for an unknown cause. So the zero of these shifts is unsure by about that much, and those from the blank were mostly more negative than the measured ones. This layer's mean shift is negative from the blank and positive from the stack with no layer, so the calculation doesn't show which way it moves a threshold.", "threshold_shift_of_all_cells_V": {"mean": -0.231, "standard_error": 0.069, "cells": 121, "mean_from_the_stack_with_no_layer": 0.03}, "left_out_of_the_mean_because": "the gap was under 0.2 eV", "r2SCAN": {"vacuum_step_hafnia_less_silica_eV": -0.083, "slab_gap_eV": 0.009, "highest_filled_state_shares": {"O": 0.92, "Si": 0.0, "Hf": 0.03, "Dy": 0.0, "Sn": 0.04}, "lowest_empty_state_shares": {"O": 0.6, "Si": 0.03, "Hf": 0.0, "Dy": 0.0, "Sn": 0.37}, "threshold_shift_V": -0.464, "largest_force_left_eV_per_angstrom": 0.096, "dopants": {"Dy": {"effective_coordination_number": 5.48, "oxygen_bond_angstrom": 2.247, "share_of_its_oxygens_on_Si": 0.57, "share_of_its_oxygens_on_Hf": 0.52}, "Sn": {"effective_coordination_number": 4.27, "oxygen_bond_angstrom": 2.018, "share_of_its_oxygens_on_Si": 0.5, "share_of_its_oxygens_on_Hf": 0.44}}, "Si_O_Si_bridges": 37, "oxygens_on_one_Si": 21, "O_O_bonds": 0}, "structure_from_the_learned_potentials": {"cell_angstrom": [10.5, 10.5, 29.0], "elements": "O O Si Si O O O O O Si O O O Si Si Si O O Si O Si O O Si O Si O Si O O O O O O O Si Si O Si O Si Si Si O O O Si Si O Si O O O O Si O O Si O O O O O O Si O O O O O Si O Hf O O O O Hf Hf Hf O O O O O Hf O Hf O Hf O O O O Hf Hf O O Hf O O O Hf Hf Hf O O O O Hf O O Hf O O Hf Hf O O O O O O O O Hf O Hf O O O O Hf O O O Hf Hf O Hf O O Hf O Dy Sn Sn O O O O O O Dy O Sn O O O Dy Dy O O O O Sn", "tags": "0101110001010011111010110011101101100000001000010100000110111011010100112212122211112121211122221212111212221122211211221221111211121221222112121111111111111111111111", "positions_angstrom": [[4.548, 9.423, 6.132], [9.843, 3.519, 9.285], [1.286, 8.733, 8.741], [0.912, 2.728, 9.498], [1.087, 1.763, 10.787], [3.391, 0.56, 10.309], [8.358, 1.677, 8.302], [8.595, 7.397, 7.595], [8.01, 4.345, 7.407], [5.212, 6.687, 9.968], [7.079, 8.586, 5.642], [8.978, 9.179, 13.048], [4.397, 6.359, 8.519], [4.321, 5.8, 7.022], [5.024, 7.718, 12.84], [1.921, 0.341, 10.976], [6.509, 8.382, 12.782], [3.144, 4.446, 12.198], [9.252, 4.737, 10.609], [0.946, 1.65, 8.284], [8.179, 7.262, 9.21], [2.76, 8.645, 8.053], [5.896, 1.215, 9.511], [10.191, 5.112, 16.962], [8.089, 6.135, 5.416], [7.242, 4.876, 6.062], [5.365, 5.251, 10.702], [4.338, 1.691, 9.613], [1.572, 5.344, 14.59], [6.336, 0.711, 5.16], [6.546, 7.376, 9.374], [4.576, 7.621, 11.195], [6.229, 2.314, 7.199], [5.014, 6.22, 13.44], [10.238, 6.404, 15.97], [0.662, 1.818, 6.673], [0.393, 9.435, 6.066], [3.767, 2.085, 8.134], [6.037, 2.273, 5.602], [2.039, 2.406, 6.097], [8.977, 3.139, 7.871], [6.831, 1.205, 8.2], [7.451, 9.613, 13.254], [0.237, 0.528, 5.767], [6.647, 10.227, 7.579], [4.456, 2.57, 5.461], [3.451, 2.866, 6.716], [7.919, 0.702, 15.416], [1.895, 8.942, 5.624], [1.113, 6.786, 15.133], [9.952, 2.892, 6.588], [6.951, 3.549, 5.09], [3.434, 4.455, 6.998], [9.718, 8.455, 5.473], [8.378, 7.651, 6.008], [4.298, 2.976, 10.513], [1.806, 4.019, 9.384], [3.227, 8.516, 6.479], [4.218, 8.668, 13.936], [0.016, 5.549, 11.204], [1.741, 10.258, 12.446], [3.613, 6.975, 6.152], [10.0, 3.676, 16.244], [1.169, 0.131, 16.042], [6.135, 9.835, 6.081], [8.882, 8.24, 10.242], [0.512, 7.299, 8.917], [2.201, 7.488, 16.111], [0.296, 9.447, 7.679], [5.799, 5.492, 6.456], [4.663, 4.096, 11.616], [1.236, 9.57, 10.14], [1.477, 0.164, 22.38], [5.312, 8.918, 21.901], [1.436, 7.306, 20.194], [0.109, 0.167, 23.853], [6.51, 5.616, 18.588], [9.314, 1.913, 23.48], [1.477, 7.164, 22.379], [9.314, 8.912, 23.483], [5.538, 3.485, 12.786], [4.2, 0.228, 16.061], [1.277, 0.219, 20.157], [6.663, 1.721, 15.31], [5.357, 7.167, 23.859], [10.397, 8.734, 19.794], [8.169, 0.163, 23.909], [4.919, 5.471, 19.816], [2.589, 1.914, 22.097], [7.363, 3.698, 18.309], [7.449, 4.61, 14.459], [8.545, 3.712, 11.546], [0.11, 7.166, 23.854], [8.169, 3.664, 23.907], [4.062, 8.912, 23.484], [6.726, 7.164, 22.385], [3.953, 0.162, 19.699], [0.062, 5.419, 21.896], [10.48, 1.776, 19.804], [7.837, 1.914, 22.097], [0.998, 2.064, 17.963], [9.298, 0.054, 19.974], [5.009, 2.159, 16.375], [1.477, 3.664, 22.38], [5.071, 8.965, 19.679], [8.168, 7.163, 23.91], [5.358, 0.166, 23.858], [7.838, 5.415, 22.096], [3.844, 8.644, 17.822], [4.979, 1.891, 19.795], [7.84, 8.913, 22.097], [5.358, 3.666, 23.859], [4.061, 5.413, 23.485], [8.851, 5.242, 17.925], [1.194, 3.43, 20.229], [4.062, 1.912, 23.486], [7.816, 0.151, 18.654], [6.47, 7.422, 20.26], [0.063, 8.918, 21.897], [5.311, 5.418, 21.902], [8.688, 8.724, 18.373], [0.109, 3.665, 23.852], [2.917, 3.664, 23.907], [5.762, 7.003, 16.017], [6.244, 9.351, 17.955], [5.238, 8.858, 16.258], [3.881, 3.643, 20.091], [6.726, 0.163, 22.386], [4.182, 3.69, 15.211], [8.726, 2.324, 18.949], [3.651, 2.238, 17.975], [2.917, 0.163, 23.908], [5.782, 5.214, 15.036], [0.062, 1.918, 21.895], [2.59, 8.914, 22.093], [6.462, 0.18, 20.262], [9.313, 5.414, 23.482], [6.726, 3.664, 22.385], [5.311, 1.919, 21.901], [2.348, 3.72, 18.65], [3.96, 7.255, 19.888], [2.916, 7.163, 23.907], [2.379, 7.178, 18.376], [2.589, 5.414, 22.095], [7.535, 2.775, 13.204], [7.966, 6.949, 18.927], [0.211, 1.855, 15.878], [6.083, 3.898, 16.789], [6.44, 3.592, 20.134], [7.244, 9.727, 15.002], [1.124, 8.799, 18.201], [7.144, 0.602, 12.782], [8.41, 5.688, 9.648], [2.401, 0.091, 17.968], [9.344, 7.089, 20.251], [2.619, 3.871, 13.991], [1.655, 2.277, 14.507], [3.522, 5.369, 18.294], [1.067, 5.224, 17.859], [10.328, 8.293, 11.825], [2.238, 9.547, 14.453], [8.624, 0.643, 16.862], [9.147, 1.424, 14.579], [0.91, 7.82, 13.878], [6.234, 1.75, 18.144], [1.793, 5.942, 10.147]]}, "structure_after_r2SCAN": {"cell_angstrom": [10.5, 10.5, 29.0], "elements": "O O Si Si O O O O O Si O O O Si Si Si O O Si O Si O O Si O Si O Si O O O O O O O Si Si O Si O Si Si Si O O O Si Si O Si O O O O Si O O Si O O O O O O Si O O O O O Si O Hf O O O O Hf Hf Hf O O O O O Hf O Hf O Hf O O O O Hf Hf O O Hf O O O Hf Hf Hf O O O O Hf O O Hf O O Hf Hf O O O O O O O O Hf O Hf O O O O Hf O O O Hf Hf O Hf O O Hf O Dy Sn Sn O O O O O O Dy O Sn O O O Dy Dy O O O O Sn", "tags": "0101110001010011111010110011101101100000001000010100000110111011010100112212122211112121211122221212111212221122211211221221111211121221222112121111111111111111111111", "positions_angstrom": [[4.548, 9.423, 6.132], [9.844, 3.554, 9.236], [1.286, 8.733, 8.741], [0.914, 2.818, 9.407], [1.11, 1.934, 10.73], [3.444, 0.745, 10.396], [8.358, 1.677, 8.302], [8.595, 7.397, 7.595], [8.01, 4.345, 7.407], [5.196, 6.871, 9.886], [7.079, 8.586, 5.642], [8.596, 9.897, 12.714], [4.397, 6.359, 8.519], [4.321, 5.8, 7.022], [4.79, 8.041, 12.607], [1.932, 0.51, 10.897], [6.279, 8.697, 12.492], [2.906, 4.826, 11.721], [9.188, 4.709, 10.529], [0.946, 1.65, 8.284], [8.189, 7.37, 9.19], [2.76, 8.645, 8.053], [5.912, 1.263, 9.518], [9.904, 5.488, 16.552], [8.089, 6.135, 5.416], [7.242, 4.876, 6.062], [5.424, 5.502, 10.719], [4.391, 1.813, 9.608], [1.345, 5.853, 13.968], [6.336, 0.711, 5.16], [6.559, 7.514, 9.334], [4.375, 7.854, 10.944], [6.229, 2.314, 7.199], [4.63, 6.556, 13.196], [9.94, 6.744, 15.517], [0.662, 1.818, 6.673], [0.393, 9.435, 6.066], [3.767, 2.085, 8.134], [6.037, 2.273, 5.602], [2.039, 2.406, 6.097], [8.977, 3.139, 7.871], [6.831, 1.205, 8.2], [7.025, 10.082, 12.927], [0.237, 0.528, 5.767], [6.647, 10.227, 7.579], [4.456, 2.57, 5.461], [3.451, 2.866, 6.716], [7.688, 1.085, 15.092], [1.895, 8.942, 5.624], [0.816, 7.156, 14.738], [9.952, 2.892, 6.588], [6.951, 3.549, 5.09], [3.434, 4.455, 6.998], [9.718, 8.455, 5.473], [8.378, 7.651, 6.008], [4.376, 3.224, 10.319], [1.812, 4.1, 9.168], [3.227, 8.516, 6.479], [4.056, 9.052, 13.683], [0.072, 5.187, 11.186], [1.56, 10.494, 12.347], [3.613, 6.975, 6.152], [9.628, 4.062, 15.847], [0.934, 0.617, 15.664], [6.135, 9.835, 6.081], [8.933, 8.405, 10.125], [0.512, 7.299, 8.917], [1.919, 7.843, 15.713], [0.296, 9.447, 7.679], [5.799, 5.492, 6.456], [4.51, 4.375, 11.429], [1.296, 9.711, 10.048], [1.229, 0.652, 21.937], [5.064, 9.406, 21.458], [1.176, 7.75, 19.742], [-0.14, 0.655, 23.41], [6.262, 6.063, 18.168], [9.066, 2.401, 23.038], [1.228, 7.652, 21.936], [9.066, 9.4, 23.04], [5.038, 3.775, 12.793], [3.928, 0.658, 15.632], [1.028, 0.701, 19.685], [6.444, 2.121, 15.051], [5.109, 7.655, 23.416], [10.168, 9.243, 19.355], [7.921, 0.651, 23.466], [4.657, 5.921, 19.393], [2.341, 2.402, 21.654], [7.105, 4.131, 17.906], [7.138, 5.062, 14.064], [8.268, 3.732, 11.298], [-0.139, 7.654, 23.411], [7.92, 4.152, 23.464], [3.813, 9.4, 23.041], [6.477, 7.652, 21.942], [3.714, 0.605, 19.29], [-0.187, 5.907, 21.453], [10.225, 2.27, 19.377], [7.589, 2.402, 21.654], [0.743, 2.54, 17.53], [9.061, 0.532, 19.562], [4.716, 2.555, 16.02], [1.228, 4.152, 21.937], [4.836, 9.434, 19.269], [7.92, 7.651, 23.467], [5.109, 0.654, 23.415], [7.59, 5.903, 21.653], [3.603, 9.096, 17.356], [4.718, 2.35, 19.396], [7.591, 9.401, 21.654], [5.109, 4.154, 23.416], [3.813, 5.901, 23.042], [8.604, 5.68, 17.548], [0.937, 3.923, 19.78], [3.814, 2.4, 23.043], [7.568, 0.634, 18.274], [6.264, 7.906, 19.81], [-0.186, 9.406, 21.454], [5.063, 5.906, 21.459], [8.46, 9.155, 18.006], [-0.14, 4.153, 23.409], [2.668, 4.152, 23.464], [5.624, 7.47, 15.66], [6.025, 9.839, 17.555], [5.074, 9.322, 15.856], [3.627, 4.116, 19.651], [6.478, 0.651, 21.943], [3.764, 4.173, 15.043], [8.466, 2.768, 18.513], [3.394, 2.645, 17.6], [2.669, 0.651, 23.465], [5.523, 5.647, 14.802], [-0.187, 2.406, 21.452], [2.342, 9.402, 21.65], [6.211, 0.66, 19.838], [9.065, 5.902, 23.039], [6.477, 4.152, 21.942], [5.062, 2.407, 21.458], [2.101, 4.175, 18.213], [3.714, 7.728, 19.465], [2.668, 7.651, 23.464], [2.169, 7.642, 17.927], [2.341, 5.902, 21.652], [7.171, 3.117, 13.021], [7.73, 7.375, 18.508], [-0.07, 2.286, 15.471], [5.804, 4.314, 16.406], [6.18, 4.054, 19.703], [6.926, 10.141, 14.685], [0.891, 9.264, 17.761], [6.512, 1.01, 12.48], [8.498, 5.831, 9.656], [2.146, 0.581, 17.639], [9.144, 7.531, 19.841], [2.392, 4.298, 13.642], [1.272, 2.789, 14.032], [3.267, 5.842, 17.857], [0.81, 5.614, 17.373], [10.148, 9.042, 11.787], [2.083, 9.856, 14.36], [8.471, 1.002, 16.483], [8.842, 1.827, 14.181], [0.569, 8.292, 13.604], [5.98, 2.194, 17.74], [1.638, 5.848, 10.139]]}, "notes_on_the_results": {"known_limit": "Where our DFT code holds a lanthanide's 4f shell in the core, it uses pslibrary's PAW files with an added f projector. That projector was set by agreement with VASP, so a repeat in VASP isn't wholly independent. "}, "run_times": ["melt and quench of 2 cells with the learned potential PET-MAD, 64 runs (166 atoms): 2,540 to 7,335 s each on 4 vCPUs (AMD EPYC, Intel Xeon).", "r²SCAN relaxation in our DFT code, 127 runs (166 atoms): 110 to 2,167 s each on 16 vCPUs (AMD EPYC, Intel Xeon).", "HSE06 single point in our DFT code, 3 runs (166 atoms): 571 to 743 s each on 16 vCPUs (AMD EPYC)."]}